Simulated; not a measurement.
{"formula": "C17H12BrN3O6", "space_group": "P-1", "property": "relaxed structure and formation energy", "method": {"name": "r²SCAN+rVV10", "program": "dft", "known_error": "On molecular and organic crystals with hydrogen in our tests, none with a Hubbard U, it put 14 formation energies 0.1 eV per atom below their measured enthalpies, and made volumes 5% too small, on average. Its competing phases and elements may have used any of our builds. Put on one zero, their energies agreed within 0.13 meV per atom in nine of ten, but about one magnetic run in fifty ended in another state."}, "notes": ["The hull is built from a list of measured and predicted phases of these elements, in the same method. Most of those were relaxed by a learned potential and then loosely by DFT, which in a few left the potential's cell as it was.", "The formation energy leaves out zero-point energy, which matters with so much hydrogen.", "The cohesive energy is relative to free atoms, and not to free molecules.", "An organic compound can lie far above the hull and still keep, since its bonds change only over high barriers.", "The groups are judged by their atoms' distances, and leave out bonds to metals.", "A label such as C1 counts that element's sites, in the structure's order.", "The formation energy is relative to graphite, H₂ molecules, O₂ molecules, N₂ molecules and solid Br₂.", "Our list of phases has no other structure of this formula, so none was compared."], "caution": "Some of these results are doubtful; see the notes after them.", "structure": {"cell": {"a": 7.096, "b": 7.68, "c": 14.704, "alpha": 90.74, "beta": 93.64, "gamma": 97.25}, "sites": [["C", "2i", 0.0035, 0.1442, 0.1553], ["C", "2i", 0.0112, 0.3996, 0.2894], ["C", "2i", 0.0567, 0.8965, 0.7589], ["C", "2i", 0.0553, 0.7727, 0.6874], ["C", "2i", 0.0696, 0.3173, 0.139], ["C", "2i", 0.0769, 0.4476, 0.2054], ["C", "2i", 0.105, 0.8206, 0.5931], ["C", "2i", 0.3403, 0.0517, 0.4145], ["C", "2i", 0.3693, 0.2238, 0.4518], ["C", "2i", 0.3733, 0.0205, 0.3252], ["C", "2i", 0.423, 0.5536, 0.8372], ["C", "2i", 0.4319, 0.3619, 0.3984], ["C", "2i", 0.4391, 0.1596, 0.2689], ["C", "2i", 0.4532, 0.7247, 0.8755], ["C", "2i", 0.463, 0.5241, 0.7486], ["C", "2i", 0.4698, 0.3348, 0.3063], ["C", "2i", 0.4777, 0.1374, 0.1765], ["H", "2i", -0.0003, 0.0425, 0.1033], ["H", "2i", 0.0327, 0.7259, 0.5429], ["H", "2i", 0.0683, 0.9506, 0.5773], ["H", "2i", 0.1295, 0.5824, 0.192], ["H", "2i", 0.2583, 0.824, 0.5876], ["H", "2i", 0.2911, 0.9422, 0.456], ["H", "2i", 0.3402, 0.246, 0.5223], ["H", "2i", 0.3505, 0.8881, 0.2973], ["H", "2i", 0.3663, 0.4461, 0.8787], ["H", "2i", 0.4224, 0.7466, 0.9456], ["H", "2i", 0.4392, 0.3925, 0.7191], ["H", "2i", 0.4532, 0.4954, 0.4255], ["O", "2i", 0.0631, 0.1907, 0.7935], ["O", "2i", 0.1177, 0.461, 0.5939], ["O", "2i", 0.1355, 0.2454, 0.9927], ["O", "2i", 0.1511, 0.6584, 0.3592], ["O", "2i", 0.2006, 0.5173, 0.0379], ["O", "2i", 0.2404, 0.1186, 0.6883], ["N", "2i", 0.0155, 0.5426, 0.3571], ["N", "2i", 0.1242, 0.0826, 0.7454], ["N", "2i", 0.1397, 0.3631, 0.0498], ["Br", "2i", 0.4328, 0.9081, 0.122]], "relaxed_in": "r²SCAN+rVV10", "before_relaxation": {"source": "a measured one from the Crystallography Open Database", "space_group": "P-1", "cell": {"a": 7.254, "b": 7.797, "c": 14.857, "alpha": 91.5, "beta": 92.98, "gamma": 98.16}, "sites": [["C", "2i", 0.0067, 0.1419, 0.1552], ["C", "2i", 0.0131, 0.3938, 0.2885], ["C", "2i", 0.0521, 0.8953, 0.76], ["C", "2i", 0.0526, 0.7763, 0.6882], ["C", "2i", 0.0705, 0.3115, 0.1395], ["C", "2i", 0.0768, 0.4432, 0.2044], ["C", "2i", 0.1045, 0.8186, 0.5943], ["C", "2i", 0.3408, 0.0539, 0.4122], ["C", "2i", 0.3699, 0.2232, 0.4492], ["C", "2i", 0.374, 0.0217, 0.3242], ["C", "2i", 0.421, 0.5632, 0.8369], ["C", "2i", 0.4325, 0.3564, 0.3972], ["C", "2i", 0.4404, 0.1602, 0.2686], ["C", "2i", 0.4516, 0.7313, 0.874], ["C", "2i", 0.4596, 0.5315, 0.7487], ["C", "2i", 0.4709, 0.3319, 0.3059], ["C", "2i", 0.4796, 0.1348, 0.1764], ["H", "2i", 0.0033, 0.0537, 0.1096], ["H", "2i", 0.0304, 0.7353, 0.5514], ["H", "2i", 0.0795, 0.9359, 0.5813], ["H", "2i", 0.1217, 0.5604, 0.1925], ["H", "2i", 0.2374, 0.8121, 0.5888], ["H", "2i", 0.2973, 0.9602, 0.4488], ["H", "2i", 0.3459, 0.2443, 0.5105], ["H", "2i", 0.3527, 0.9061, 0.3], ["H", "2i", 0.3731, 0.4697, 0.8726], ["H", "2i", 0.4241, 0.752, 0.9348], ["H", "2i", 0.4391, 0.416, 0.7244], ["H", "2i", 0.4512, 0.4707, 0.423], ["O", "2i", 0.0486, 0.1875, 0.7896], ["O", "2i", 0.1155, 0.4589, 0.5972], ["O", "2i", 0.1317, 0.2429, 0.9931], ["O", "2i", 0.1593, 0.6477, 0.3609], ["O", "2i", 0.1982, 0.509, 0.0385], ["O", "2i", 0.2411, 0.1177, 0.6923], ["N", "2i", 0.0202, 0.5386, 0.3558], ["N", "2i", 0.1188, 0.0804, 0.7459], ["N", "2i", 0.1373, 0.3568, 0.0499], ["Br", "2i", 0.4381, 0.9069, 0.1226]]}}, "values": {"formation_energy_eV_per_atom": -0.056, "energy_above_hull_meV_per_atom": 497, "cohesive_energy_eV_per_atom": 4.98, "band_gap_eV": 1.71, "gap_is_direct": false, "least_direct_gap_eV": 1.73, "density_g_per_cm3": 1.82, "volume_Å3_per_atom": 10.17, "magnetic_order": "none", "covalent_groups_of_non_metals_per_formula_unit": {"C7H5N3O6": 1, "C10H7Br": 1}, "dimensions_of_bonding": 0, "is_polar": false, "nearest_neighbours_Å": {"C–H": 1.08, "O–N": 1.22, "C–C": 1.37, "C–Br": 1.91}, "neighbours": {"C1, C6, C8, C9, C10, C11, C12, C14 and C15": "1 H at 1.08 to 1.09 Å and 2 C at 1.37 to 1.42 Å (C–C–C 118 to 121°)", "C2, C3 and C5": "2 C at 1.38 to 1.41 Å and 1 N at 1.46 to 1.47 Å", "C4, C13 and C16": "3 C at 1.40 to 1.49 Å", "C7": "3 H at 1.09 Å and 1 C at 1.49 Å", "C17": "2 C at 1.37 and 1.42 Å (122° apart) and 1 Br at 1.91 Å", "H1, H2, H3, H4, H5, H6, H7, H8, H9, H10, H11 and H12": "1 C at 1.08 to 1.09 Å", "O1, O2, O3, O4, O5 and O6": "1 N at 1.22 to 1.23 Å", "N1, N2 and N3": "2 O at 1.22 to 1.23 Å (124 to 125° apart) and 1 C at 1.46 to 1.47 Å", "Br": "1 C at 1.91 Å"}, "lowest_mixture_of_other_formulas": [{"formula": "NH4HCO3", "space_group": "Pccn", "share_of_atoms": 0.385, "formation_energy_eV_per_atom": -0.965, "structure_is_from": "the Materials Project"}, {"formula": "C", "share_of_atoms": 0.372}, {"formula": "NH4Br", "space_group": "P-43m", "share_of_atoms": 0.154, "formation_energy_eV_per_atom": -0.6, "structure_is_from": "the Materials Project"}, {"formula": "C3H3O3N3", "space_group": "C2/c", "share_of_atoms": 0.051, "formation_energy_eV_per_atom": -0.711, "structure_is_from": "the Materials Project"}, {"formula": "CO2", "space_group": "Pa-3", "share_of_atoms": 0.038, "formation_energy_eV_per_atom": -1.384, "structure_is_from": "the Materials Project"}], "energy_above_that_mixture_meV_per_atom": 497}, "measured": ["Measured at 95 K: a = 7.254 Å, b = 7.797 Å, c = 14.857 Å, α = 91.50°, β = 92.98° and γ = 98.16° (Landenberger and Matzger, Crystal Growth & Design, 2010; COD 4502156). The relaxed volume is 4.5% smaller. In the measured cell, the relaxed fractional coordinates put every atom but H within 0.12 Å of its measured place, and every H within 0.21 Å. A measured place of H is often rough, above all where it was found with X-rays, which hardly see H and put it too near the atom that it is bonded to."], "notes_on_the_results": {"notes": ["DFT reaches this structure both by itself and after a learned potential has taken the relaxation's first steps. No distortion of lower symmetry was looked for, except any that an order of spins or orbitals brings, so the crystal may be unstable against one.", "The strongest bonds, judged by their lengths, form separate C₇H₅O₆N₃ and C₁₀H₇Br groups, and the shortest contact between those is H–H at 2.16 Å. Between atoms other than H it is O–N at 2.92 Å.", "No moments survive from a start with parallel spins.", "The band gap is indirect, from the zone-boundary point k = (0, 0, 0.5) to the zone-boundary point k = (0.5, 0, −0.5). The least direct gap lies at the zone-boundary point k = (0, 0, 0.5). Here k is in the reciprocal axes of the conventional cell.", "In our tests on crystals of molecules, so narrow a gap in r²SCAN+rVV10 was typically 25 to 40% narrower than HSE06's, which may itself be too narrow."]}, "run_times": {"relaxation_and_ground_state": ["The learned potential PET-MAD, first guess at the structure, which DFT may not use (78 atoms): 91 s on 4 vCPUs (AMD EPYC).", "r²SCAN+rVV10 single point, 2 runs (78 atoms, 12 k-points, spin-polarised): 12 to 21 s each on 16 vCPUs (Intel Xeon).", "r²SCAN+rVV10 relaxation, 4 runs (78 atoms): from 21 s (18 k-points, 2 steps) to 36 s (12 k-points, 14 steps) on 16 vCPUs (Intel Xeon), summing to 1.7 min.", "r²SCAN+rVV10 single point with band energies, 2 runs (78 atoms, 18 k-points): 16 s (bands at 31 k-points) and 32 s (bands at 59 k-points) on 16 vCPUs (Intel Xeon).", "Together these used 55 vCPU-minutes."]}}